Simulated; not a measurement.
{"formula": "Fr2NpBr6", "space_group": "Fm-3m", "property": "relaxed structure and formation energy", "method": {"name": "r²SCAN+rVV10", "program": "dft", "known_error": "On compounds of Pa to Cm in our tests, with or without rVV10, it missed over 50 measured formation enthalpies by 0.07 to 0.08 eV per atom and 147 volumes by 2.2% on average."}, "notes": ["DFT took every step of the relaxation. No distortion of lower symmetry was looked for, except any that an order of spins or orbitals brings, so the crystal may be unstable against one.", "The values with spin–orbit coupling rest on a further run, with no atom moved and the spins started along c. All the others leave it out. With Pa to Cm we haven't tested the coupling's effect on the formation energy against measurement, and it can differ much between functionals and between programs.", "The hull is built from a list of measured and predicted phases of these elements, in the same method. Most of those were relaxed by a learned potential and then loosely by DFT, which in a few left the potential's cell as it was.", "Nearly all the compounds of Fr from which the hull is built are copies of like elements' compounds, so a missing competing phase is likelier than usual.", "A partly filled 5f shell has several states in r²SCAN, and a calculation can end in one that is up to 0.1 eV per atom above the lowest, with another gap and another ranking of the magnetic orders.", "The moments on neptunium are the spins alone, without the orbital moment, which opposes the spin and is usually as large or larger. The real moments on neptunium, and their order, may be quite different, or they may vanish.", "Francium and neptunium have no stable isotopes, so this crystal is radioactive.", "Its gap is called direct or indirect in the zone of the magnetic cell, which is twice as large as the crystal's primitive cell and folds its bands. r²SCAN puts the filled 5f levels of neptunium too high and the empty ones too low, so the real gap may be much wider than r²SCAN's, as it was by 1.5 to 2 eV in our tests of three dioxides.", "With spin–orbit coupling a gap in r²SCAN+rVV10 is usually too narrow, so it needn't be nearer the real one than the gap without.", "r²SCAN+rVV10 can choose the wrong magnetic order, or give one to a crystal that really has none."], "values": {"formation_energy_eV_per_atom": -1.918, "energy_above_hull_meV_per_atom": 0, "band_gap_eV": 1.74, "gap_is_direct": true, "least_direct_gap_eV": 1.74, "density_g_per_cm3": 5.69, "volume_Å3_per_atom": 37.68, "magnetic_order": "antiferromagnetic", "kind_of_order_is_decided_in_this_method": true, "net_moment_μB_per_formula_unit": 0.0, "formation_energy_with_spin_orbit_eV_per_atom": -1.914, "band_gap_with_spin_orbit_eV": 1.55, "dimensions_of_bonding": 3, "is_polar": false, "nearest_neighbours_Å": {"Np–Br": 2.76, "Fr–Br": 3.91}, "neighbours": {"Fr": "12 Br at 3.91 Å [FrBr₁₂ cuboctahedron]", "Np": "6 Br at 2.76 Å [NpBr₆ octahedron]", "Br": "1 Np at 2.76 Å and 4 Fr at 3.91 Å"}, "lowest_mixture_of_other_formulas": [{"formula": "FrNpBr6", "space_group": "R-3m", "share_of_atoms": 0.444, "formation_energy_eV_per_atom": -1.535, "structure_is_by_analogy": true}, {"formula": "Fr3Np2Br9", "space_group": "R-3c", "share_of_atoms": 0.389, "formation_energy_eV_per_atom": -1.993, "structure_is_by_analogy": true}, {"formula": "FrBr", "space_group": "Pm-3m", "share_of_atoms": 0.167, "formation_energy_eV_per_atom": -1.992, "structure_is_by_analogy": true}], "energy_above_that_mixture_meV_per_atom": -129}, "structure": {"cell": {"a": 11.07}, "sites": [["Fr", "8c", 0.25, 0.25, 0.25], ["Np", "4a", 0, 0, 0], ["Br", "24e", 0.2494, 0, 0]], "relaxed_in": "r²SCAN+rVV10", "before_relaxation": {"source": "a guess, made by putting other elements into another crystal's structure, with its cell estimated from like compounds, by learned potentials and a fit to DFT's volumes", "space_group": "Fm-3m", "cell": {"a": 11.299}, "sites": [["Fr", "8c", 0.25, 0.25, 0.25], ["Np", "4a", 0, 0, 0], ["Br", "24e", 0.2471, 0, 0]]}}, "notes_on_the_results": {"notes": ["The formation energy is relative to bcc Fr (a calculated form, as the solid has never been made), α-Np and solid Br₂.", "Another structure of this formula, one built by analogy with a form of Cs₂NpBr₆, in space group I4/mmm, is level with the crystal, and has nearly the same volume.", "The relaxed crystal is itself among the listed phases, one built by analogy with a form of Cs₂NpBr₆.", "The spins lie 7.8 Å or more apart and hardly couple, so they would be paramagnetic at all but the lowest temperatures."]}, "run_times": {"relaxation_and_ground_state": ["r²SCAN+rVV10 single point, 6 runs: from 29 s (9 atoms, 3×3×3 k-mesh, light settings) to 97 s (18 atoms, 16 k-points, spin-polarised, light settings) on 4 vCPUs (Intel Xeon), summing to 5.7 min.", "r²SCAN+rVV10 relaxation (9 atoms, 3×3×3 k-mesh, spin-polarised, 6 steps): 3.0 min on 4 vCPUs (Intel Xeon).", "r²SCAN+rVV10 relaxation, 3 runs (spin-polarised, 2 steps): from 20 s (9 atoms, 5×5×5 k-mesh) to 74 s (18 atoms, 64 k-points) on 16 vCPUs (Intel Xeon), summing to 1.9 min.", "r²SCAN+rVV10 single point with band energies, 3 runs (18 atoms, spin-polarised): from 20 s (8 k-points, bands at 12 k-points) to 73 s (64 k-points, bands at 29 k-points) on 16 vCPUs (Intel Xeon), summing to 2.2 min.", "r²SCAN+rVV10+SOC single point with band energies, 2 runs (18 atoms, 8 k-points): 2.5 min (bands at 12 k-points) and 17 min (with a search for the band edges over many further k-points) on 16 vCPUs (Intel Xeon).", "Together these used 6.9 vCPU-hours."]}}